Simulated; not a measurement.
{"series": "Wet etching of SiF₂–NH in the ring SiF₂NH(SiH₂NH)₃, with 3 further water molecules", "what_changes": "the etchant", "about": "These values are gathered from the members' own records, and the series may have further members that aren't given here. A pair of members is compared in the methods that have both. The methods disagree on it if two put it in opposite orders, each by more than any stated margin, and it's otherwise too close to tell if one is within that margin. Signs are counted likewise. A percentage is null where the mean size is within the margin. Agreement between methods doesn't show that they're right.", "quantities": [{"quantity": "the free-energy barrier at 25 °C, in kJ/mol, as the largest rise from the separate reactants, their complex or an intermediate", "methods_and_checks": ["Each cluster is a free molecule, whose name gives the bond that breaks after a dash, or as atoms 1 and 2 of its SMILES, and one step's rate isn't a film's etch rate. The functionals' values are def2-TZVPD single points by PySCF 2.15.1, in SMD water unless another continuum is named, on B3LYP-D4's structures, which a learned potential proposed, and with B3LYP-D4's vibrations. Any CCSD(T) is Psi4 1.11's DLPNO, with MP2's correction to the basis limit and ωB97M-V's solvation. The separate reactants are the cluster alone, and the etchant with its waters, each at 1 mol/L but for water, which is pure. Every method's barrier is along the path whose top is the lowest found by ωB97M-V, though it may start from a minimum beside that path, and every method's highest free energy is on that same path, which needn't be the lowest by the other methods. These calculations missed their check against measurements. ωB97M-V's barriers are 13 kJ/mol (17%) off on average for molecules in water, and order 49 of 53 clearly different pairs rightly, but its differences are about as far off as the measured ones are large. Against films' etch rates it's 27 kJ/mol (30%) off for Si, Ge and their compounds, and 44 (54%) too low for metals' oxides. It orders only 24 of 35 clear pairs of films rightly, and wrongly makes nitride faster than silica in dilute HF, and Ge slower than Si in H₂O₂.", {"for": ["OH⁻", "H₃O⁺ (hydrolysis)", "water, helped by H₃PO₄"], "about": "Water's own path also runs in such a bath, so a barrier above water's doesn't mean that this etchant slows the step."}, {"for": ["HF with H₃O⁺"], "about": "The etchant's parts start together, and the cost of bringing them together from a dilute bath is left out."}], "members": [{"member": "water", "note": "Associative.", "ωB97M-V": 38.8, "PBE0-D3(BJ)": 41.4, "r²SCAN-D4": 37.5, "LC-ωPBE-D3(BJ)": 40.4}, {"member": "OH⁻", "note": "Associative.", "ωB97M-V": 60.3, "PBE0-D3(BJ)": 54.6, "r²SCAN-D4": 52.9, "LC-ωPBE-D3(BJ)": 58.4, "ωB97M-V in C-PCM": 60.3}, {"member": "H₃O⁺ (hydrolysis)", "note": "Associative. Its record lists a doubt.", "ωB97M-V": 52.9, "r²SCAN-D4": 53.2, "LC-ωPBE-D3(BJ)": 53.7, "ωB97M-V in C-PCM": 48.1}, {"member": "HF", "note": "Associative.", "ωB97M-V": 39.3, "PBE0-D3(BJ)": 36.2, "r²SCAN-D4": 30.8, "LC-ωPBE-D3(BJ)": 39.5, "ωB97M-V in C-PCM": 47.0}, {"member": "F⁻", "note": "Associative.", "ωB97M-V": 64.3, "PBE0-D3(BJ)": 67.0, "r²SCAN-D4": 62.8, "LC-ωPBE-D3(BJ)": 63.2, "ωB97M-V in C-PCM": 68.9}, {"member": "HF₂⁻", "note": "Associative.", "ωB97M-V": 38.2, "PBE0-D3(BJ)": 44.9, "r²SCAN-D4": 35.1, "LC-ωPBE-D3(BJ)": 47.0, "ωB97M-V in C-PCM": 43.2}, {"member": "HF with H₃O⁺", "note": "Associative. Its zero leaves out the coming together of HF and H₃O⁺ from a dilute bath, whose free energy is +21 kJ/mol by ωB97M-V at 1 mol/L, from three waters round each. Its record lists a doubt.", "ωB97M-V": 33.1, "PBE0-D3(BJ)": 35.7, "r²SCAN-D4": 32.2, "LC-ωPBE-D3(BJ)": 33.6, "ωB97M-V in C-PCM": 40.7}, {"member": "H₃PO₄", "note": "Associative.", "ωB97M-V": 49.3}, {"member": "water, helped by H₃PO₄", "note": "Associative.", "ωB97M-V": 80.3, "PBE0-D3(BJ)": 73.2, "r²SCAN-D4": 76.0, "LC-ωPBE-D3(BJ)": 79.0, "ωB97M-V in C-PCM": 92.9}]}, {"quantity": "the path's highest free energy above the separate reactants at 25 °C, in kJ/mol", "methods_and_checks": ["Each cluster is a free molecule, whose name gives the bond that breaks after a dash, or as atoms 1 and 2 of its SMILES, and one step's rate isn't a film's etch rate. The functionals' values are def2-TZVPD single points by PySCF 2.15.1, in SMD water unless another continuum is named, on B3LYP-D4's structures, which a learned potential proposed, and with B3LYP-D4's vibrations. Any CCSD(T) is Psi4 1.11's DLPNO, with MP2's correction to the basis limit and ωB97M-V's solvation. The separate reactants are the cluster alone, and the etchant with its waters, each at 1 mol/L but for water, which is pure. Every method's barrier is along the path whose top is the lowest found by ωB97M-V, though it may start from a minimum beside that path, and every method's highest free energy is on that same path, which needn't be the lowest by the other methods. These calculations missed their check against measurements. ωB97M-V's barriers are 13 kJ/mol (17%) off on average for molecules in water, and order 49 of 53 clearly different pairs rightly, but its differences are about as far off as the measured ones are large. Against films' etch rates it's 27 kJ/mol (30%) off for Si, Ge and their compounds, and 44 (54%) too low for metals' oxides. It orders only 24 of 35 clear pairs of films rightly, and wrongly makes nitride faster than silica in dilute HF, and Ge slower than Si in H₂O₂.", {"for": ["OH⁻", "H₃O⁺ (hydrolysis)", "water, helped by H₃PO₄"], "about": "Water's own path also runs in such a bath, so a barrier above water's doesn't mean that this etchant slows the step."}, {"for": ["HF with H₃O⁺"], "about": "The etchant's parts start together, and the cost of bringing them together from a dilute bath is left out."}], "members": [{"member": "water", "ωB97M-V": 38.8, "PBE0-D3(BJ)": 41.4, "r²SCAN-D4": 37.5, "LC-ωPBE-D3(BJ)": 40.4}, {"member": "OH⁻", "ωB97M-V": 42.3, "PBE0-D3(BJ)": 47.2, "r²SCAN-D4": 37.5, "LC-ωPBE-D3(BJ)": 50.4, "ωB97M-V in C-PCM": 43.5}, {"member": "H₃O⁺ (hydrolysis)", "ωB97M-V": 52.9, "r²SCAN-D4": 53.2, "LC-ωPBE-D3(BJ)": 53.7, "ωB97M-V in C-PCM": 48.1}, {"member": "HF", "ωB97M-V": 36.6, "PBE0-D3(BJ)": 36.2, "r²SCAN-D4": 30.6, "LC-ωPBE-D3(BJ)": 35.5, "ωB97M-V in C-PCM": 46.2}, {"member": "F⁻", "PBE0-D3(BJ)": 63.7, "r²SCAN-D4": 49.0, "LC-ωPBE-D3(BJ)": 58.9, "ωB97M-V in C-PCM": 55.8}, {"member": "HF₂⁻", "ωB97M-V": 38.2, "PBE0-D3(BJ)": 44.9, "r²SCAN-D4": 35.1, "LC-ωPBE-D3(BJ)": 47.0, "ωB97M-V in C-PCM": 43.2}, {"member": "HF with H₃O⁺", "ωB97M-V": 33.1, "PBE0-D3(BJ)": 35.7, "r²SCAN-D4": 32.2, "LC-ωPBE-D3(BJ)": 33.6, "ωB97M-V in C-PCM": 40.7}, {"member": "H₃PO₄", "ωB97M-V": 49.3}, {"member": "water, helped by H₃PO₄", "ωB97M-V": 37.9, "PBE0-D3(BJ)": 44.2, "r²SCAN-D4": 39.7, "LC-ωPBE-D3(BJ)": 31.5, "ωB97M-V in C-PCM": 53.1}]}, {"quantity": "the free energy of the whole reaction with the neutral reagent, between separate molecules with no explicit water at 25 °C, in kJ/mol", "methods_and_checks": ["Each cluster is a free molecule, whose name gives the bond that breaks after a dash, or as atoms 1 and 2 of its SMILES, and one step's rate isn't a film's etch rate. The functionals' values are def2-TZVPD single points by PySCF 2.15.1, in SMD water unless another continuum is named, on B3LYP-D4's structures, which a learned potential proposed, and with B3LYP-D4's vibrations. Any CCSD(T) is Psi4 1.11's DLPNO, with MP2's correction to the basis limit and ωB97M-V's solvation. The separate reactants are the cluster alone, and the etchant with its waters, each at 1 mol/L but for water, which is pure.", "Against eight measured equilibria, ωB97M-V's net reactions are 28 kJ/mol (109%) too favourable for the four in which HF replaces a borate's OH, and 6 (47%) off on average for the rest.", {"for": ["HF"], "about": "Against the NBS tables (Wagman et al., J. Phys. Chem. Ref. Data 11, Suppl. 2, 1982), ωB97M-V in SMD hydrates a lone HF 14 kJ/mol (43%) too weakly, and a water 4 kJ/mol (16%) too strongly, which by itself makes the side with HF too high."}], "members": [{"member": "water", "ωB97M-V": -18.0, "PBE0-D3(BJ)": -22.9, "r²SCAN-D4": -28.4, "LC-ωPBE-D3(BJ)": -18.3, "CCSD(T)": -15.2, "ωB97M-V in C-PCM": -20.2}, {"member": "HF", "ωB97M-V": -29.4, "PBE0-D3(BJ)": -31.0, "r²SCAN-D4": -39.2, "LC-ωPBE-D3(BJ)": -25.0, "CCSD(T)": -30.3, "ωB97M-V in C-PCM": -30.2}, {"member": "H₃PO₄", "note": "The form of N[SiH2]N[SiH2]N[SiH2]N[Si](F)(F)OP(=O)(O)O that is used has NH₃(Si) and O(P) in place of the named form's NH₂(Si) and OH(P), since none was found that is clearly lower by ωB97M-V.", "ωB97M-V": -36.3, "PBE0-D3(BJ)": -43.5, "LC-ωPBE-D3(BJ)": -42.4, "CCSD(T)": -35.4, "ωB97M-V in C-PCM": -28.7}]}]}